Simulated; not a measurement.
{"formula": "ZrFe4P12", "space_group": "Im-3", "property": "orbital make-up of the electronic states", "method": {"name": "r²SCAN, with Löwdin's projections of the states", "program": "our DFT code", "known_error": "In our tests on 61 crystals, our DFT code and VASP agreed within 0.05 eV on a centre and 1 point on a share nine times in ten, but another choice of orbitals often changes a share by 10 to 60% of itself, and typically moves a centre by 0.1 eV, or by 0.3 for an early metal's d and 0.7 for a metal's p."}, "notes": ["Our DFT code projects the states on free atoms' orbitals, made orthogonal by Löwdin's method, and our own script averages over energy, so counts and shares are approximate.", "A shell's centre is the mean energy of the middle 80% of its filled states, over all its element's atoms, and its marks are the means around their 10% and 90% points. Its count includes its share of the bonds, so a formally empty shell has one too.", "Energies are from the Fermi level, and states are counted down to −12 eV, or −17 for Zr 4d and P 3p. A shell may have gaps between its marks, so its centre is a mean and needn't be a level. Weight in a distant band can pull a mark far out, and the centre too.", "Densities of states are of both spins, and are converged to about 5%, except beside narrow peaks and in dips. Those at the Fermi level are averaged over about 0.1 eV, so beside a steep edge they take in its tail.", "The rest of the states lies in shells that aren't named, such as most elements' outer s, or in no orbital, as between the atoms. Most metals' empty p shells aren't projected on, so their neighbours' counts and shares take in part of that weight.", "The remaining notes are on the crystal's structure and ground state.", "r²SCAN puts the magnetic metals Cr, Fe and Co too low in energy beside many of their compounds, so one that has been made can seem unstable, most of all where that element is among its competing phases."], "caution": "Some of these results are doubtful; see the notes after them.", "structure": {"cell": {"a": 7.72}, "sites": [["Zr", "2a", 0, 0, 0], ["Fe", "8c", 0.25, 0.25, 0.25], ["P", "24g", 0, 0.1485, 0.3479]], "relaxed_in": "r²SCAN", "starting_structure": "a calculated one from the Alexandria database"}, "values": {"filled_shells": {"Zr 4d": {"electrons_per_atom": 2.9, "centre_eV": -3.96, "lower_mark_eV": -10.0, "upper_mark_eV": -1.3}, "Fe 3d": {"electrons_per_atom": 7.1, "centre_eV": -2.17, "lower_mark_eV": -5.0, "upper_mark_eV": -1.0}, "P 3p": {"electrons_per_atom": 3.4, "centre_eV": -4.6, "lower_mark_eV": -9.9, "upper_mark_eV": -1.6}}, "states_at_the_fermi_level_per_eV_per_atom": 0.071, "mean_states_per_eV_per_atom_in_ranges_from_the_fermi_level": {"−1.5 to 0 eV": 0.63, "−0.3 to 0 eV": 0.017, "0 to 0.3 eV": 0.33, "0 to 1.5 eV": 0.37}, "shares_at_the_fermi_level_percent": {"Zr 4d": 39, "Fe 3d": 28, "P 3p": 26, "the rest": 7}, "states_at_the_fermi_level_per_eV_per_atom_of_its_element": {"Zr 4d": 0.48, "Fe 3d": 0.084, "P 3p": 0.026}}, "ground_state": {"method": "r²SCAN", "program": "our DFT code", "energy_above_hull_meV_per_atom": 68, "magnetic_order": "none"}, "notes_on_the_results": {"notes": ["Averaged over about 0.1 eV, the curve that gives the ranges' means has 0.210 at its own Fermi level, so the figures at the Fermi level depend much on how the states are smeared and sampled.", "Within 1.5 eV of the Fermi level the density of states, per eV and atom and averaged over about 0.1 eV, is highest (1.45) at −1.30 eV. It stays above half of that from −1.88 to −0.83 eV, which reaches beyond those 1.5 eV. Within 1.5 eV of the Fermi level it is lowest (0.015) at −0.20 eV."]}, "run_times": {"this_property": ["Our DFT code, r²SCAN single point with density of states (17 atoms, 7×7×7 k-mesh, 12×12×12 k-mesh for the density of states): 25 s on 16 vCPUs (Intel Xeon)."]}}